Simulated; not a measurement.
{"formula": "PtGe", "space_group": "Pnma", "property": "electron–phonon coupling and superconductivity", "method": {"name": "Harmonic phonons and their coupling to the electrons by linear response in r²SCAN, without spin–orbit coupling, and then the isotropic Eliashberg equations, with an assumed μ* of 0.13, the conventional value (arXiv:cond-mat/9604124), which we take at the phonons' root mean square energy", "program": "dft", "known_error": "In our tests on 39 superconductors it gave 0.3 to 5.5 times the measured transition temperature, and typically 1.3 times, on 20 its λ was typically 1.5 times the value inferred from experiment, and a few metals that hardly superconduct, or don't, got transitions of up to 12 K."}, "notes": ["The mesh of phonons stands for a supercell 11 Å wide. The electrons' smearing of 0.4 eV, with which the phonons were calculated, can hide a weak charge-density wave. For the sums over the Fermi surface, the phonons and their coupling were interpolated onto a much denser mesh.", "The anisotropic transition temperature is from equations that let the gap vary over the Fermi surface, and follow the density of states away from the Fermi level.", "Spin–orbit coupling is left out, which may matter with Pt.", "A transition temperature of zero means that none was found down to 0.1 K."], "structure": {"cell": {"a": 5.777, "b": 3.712, "c": 6.125}, "sites": [["Pt", "4c", 0.003, 0.25, 0.1935], ["Ge", "4c", 0.3131, 0.25, 0.9129]], "relaxed_in": "r²SCAN", "starting_structure": "a measured one from the Crystallography Open Database"}, "values": {"electron_phonon_coupling_lambda": 0.37, "lambda_by_the_element_that_moves": {"Pt": 0.27, "Ge": 0.09}, "three_lowest_branches_share_of_lambda_percent": 28, "most_strongly_coupled_share_of_the_zone_that_gives_half_of_lambda_percent": 40, "superconducting_temperature_K": 0.0, "superconducting_temperature_at_other_mu_star_K": {"0.10": 0.27, "0.16": 0}, "superconducting_temperature_anisotropic_K": 0.13, "sommerfeld_coefficient_with_phonon_enhancement_mJ_per_K2_per_mol_of_formula_units": 1.5, "states_of_both_spins_at_fermi_level_per_eV_per_atom": 0.23, "plasma_energy_eV": 4.5, "root_mean_square_fermi_speed_1e6_m_per_s": 0.74, "coupling_weighted_logarithmic_mean_phonon_energy_meV": 11, "coupling_weighted_root_mean_square_phonon_energy_meV": 13, "lambda_times_mean_square_phonon_energy_meV2": 62, "phonon_energy_below_which_half_of_lambda_lies_meV": 9.8, "highest_phonon_energy_meV": 31}, "measured": ["The measured superconducting critical temperature is 0.4 K (quoted by Hirai et al., arXiv:1803.07238, 2018).", "The measured Sommerfeld coefficient is 1.39 mJ/K² per mole of formula units, below 6 K, from the heat capacity, on a polycrystal (Hirai et al., arXiv:1803.07238, 2018).", "A measured coefficient includes the enhancement of the electrons' mass by phonons and by spin fluctuations.", "Measured: Sommerfeld coefficient 0.695 mJ/(K² mol of atoms) (below 6 K, from the heat capacity, on a polycrystal).", "Measured: superconducting temperature 0.4 K (B31)."], "ground_state": {"method": "r²SCAN", "program": "dft", "energy_above_hull_meV_per_atom": 0, "magnetic_order": "none"}, "notes_on_the_results": {"notes": ["With an eighth of the points on the mesh for the Fermi surface, λ comes out 1% higher. The full mesh's density of states is within 3% of the converged one. The phonons' own mesh wasn't refined. At q = (0, 0, 0.5), q = (0, 0.5, 0), q = (0, 0.5, 0.5), q = (0.5, 0, 0.5), q = (0.5, 0.5, 0) and q = (0.5, 0.5, 0.5) in the reciprocal axes of the cell that is given, where a distortion would double the primitive cell, the phonons are merely interpolated, so an instability there could be missed."]}, "run_times": {"this_property": ["r²SCAN single point, 2 runs (8 atoms): 6 s (72 k-points) and 19 s (648 k-points) on 4 vCPUs (AMD EPYC).", "r²SCAN relaxation (8 atoms, 300 k-points, 4 steps): 9 s on 16 vCPUs (AMD EPYC).", "r²SCAN DFPT electron–phonon coupling with its ground state, Boltzmann resistivity and Eliashberg equations (8 atoms, 324 k-points, 12-point q-mesh, 6,144-point fine k- and q-mesh): 52 min on 60 vCPUs (Intel Xeon).", "Together these used 52 vCPU-hours."]}}